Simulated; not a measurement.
{"formula": "KNa2CuO2", "space_group": "I4mm", "property": "lattice thermal conductivity", "of": {"temperature_K": 600}, "method": {"name": "the phonons' Boltzmann equation by relaxation times, with three-phonon and isotope scattering, and wave-like tunnelling between branches, on forces from r²SCAN", "program": "The DFT code and phono3py 4.13, with our own scripts for the force constants", "known_error": "In our tests near 300 K, some in PBEsol, crystals that were too anharmonic for this method or had imaginary modes came out at 0.3 to 4 times the measured value."}, "notes": ["The crystal is taken as perfectly ordered, and any mixing of its elements on one kind of site, as in a solid solution, would usually lower the conductivity, and greatly if their masses differ widely.", "Wavevectors q are in the reciprocal axes of the conventional cell.", "The remaining notes are on the crystal's structure and ground state.", "A real form can lie above another if it is made at high pressure or temperature. DFT can also misrank two forms, as r²SCAN puts rutile above anatase, and hcp Co above bcc.", "r²SCAN binds monovalent Cu in oxides too weakly against divalent Cu and the metal, by about 0.1 eV for each Cu atom in our test against measurement. So it makes Cu₂O unstable against CuO and Cu, though the real one is stable.", "r²SCAN puts Cu's and Ag's filled d levels too high, so such a compound's gap is typically 0.8 to 1.5 eV too narrow, and can close."], "caution": "Some of these results are doubtful; see the notes after them.", "values": {"conductivity_W_per_m_K": null}, "structure": {"cell": {"a": 4.355, "c": 10.601}, "sites": [["K", "2a", 0, 0, 0], ["Na", "4b", 0, 0.5, 0.2035], ["Cu", "2a", 0, 0, 0.4288], ["O", "2a", 0, 0, 0.2606], ["O", "2a", 0, 0, 0.5978]], "relaxed_in": "r²SCAN", "starting_structure": "a calculated one from the Materials Project"}, "ground_state": {"method": "r²SCAN", "program": "dft", "energy_above_hull_meV_per_atom": 7, "magnetic_order": "none"}, "notes_on_the_results": {"notes": ["The conductivity isn't settled, since the fitted force constants give imaginary phonons, among them a long sound wave of 3i cm⁻¹ at q = (0, 0, 1/5) (in the Brillouin zone of I4mm), moving the atoms mostly perpendicular to c, with 33% of its kinetic energy on Cu, 27% on Na, 21% on K and 19% on O, which may be the fit's error or a real instability.", "With the imaginary modes simply left out, phono3py gives 1.2 W/(m K) at 600 K, as a mean over directions, with principal values from 0.85 to 1.4. That is by relaxation times and tunnelling, and without four-phonon scattering. It may be far off, and counts as no value. In our test in DFT, five real crystals with modes of up to 110i cm⁻¹ came out at 0.3 to 1.9 times their measured conductivities.", "In its harmonic spectrum, by frozen waves, a mode at Γ or on the zone's boundary is too soft, beside the calculation's noise, to be sure of its frequency or that it's real.", "The remaining notes are on the crystal's structure and ground state.", "The crystal lies 7 meV per atom above another structure of this formula, one from Alexandria in space group Pnnm."]}, "run_times": {"this_property": ["Drawing of randomly displaced supercells: 1 s on 4 vCPUs (AMD EPYC).", "r²SCAN single point, 160 runs: from 4 s (18 atoms, 2×2×2 k-mesh) to 18 s (30 atoms, 12 k-points) on 4 vCPUs (AMD EPYC), summing to 30 min.", "r²SCAN DFPT permittivity and Born charges with their ground state (6 atoms, 147 k-points, further k-points of its own for the field's response): 15 s on 4 vCPUs (AMD EPYC).", "phono3py, harmonic phonons, after a fit of force constants to given forces (6 atoms, 2,250 q-points): 20 s on 16 vCPUs (AMD EPYC).", "phono3py, phonon Boltzmann transport by relaxation times with three-phonon scattering, after a fit of force constants to given forces (6 atoms, 2,250 q-points): 2.6 min on 16 vCPUs (Intel Xeon).", "Together these used 2.8 vCPU-hours."]}}